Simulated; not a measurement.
{"formula": "SrCaMgSbAs", "space_group": "Cmc2_1", "property": "band gap under pressure", "method": {"name": "r²SCAN+rVV10, from cells of slightly less and more volume with the shape and atoms relaxed, at 0 K", "program": "dft", "known_error": "In our tests of r²SCAN on nine mostly stiff crystals without moments, the gap's dE/d ln V was on average 1.0 eV from the measured one and its dE/dP 7 meV per GPa, though a soft crystal's error per GPa can be many times that."}, "notes": ["The slopes leave out spin–orbit coupling, which can change them.", "The remaining notes are on the crystal's structure and ground state.", "Without spin–orbit coupling, a narrow gap in r²SCAN+rVV10 of a compound of Sb, Te, Hg or Tl can be too wide as well as too narrow."], "structure": {"cell": {"a": 4.539, "b": 17.746, "c": 7.073}, "sites": [["Sr", "4a", 0, 0.1913, 0], ["Ca", "4a", 0, 0.0207, 0.2808], ["Mg", "4a", 0, 0.4074, 0.1216], ["Sb", "4a", 0, 0.1713, 0.5107], ["As", "4a", 0, 0.4444, 0.4954]], "relaxed_in": "r²SCAN+rVV10", "starting_structure": "a calculated one from the Open Quantum Materials Database"}, "values": {"gap_slope_with_pressure_meV_per_GPa": -62.3, "gap_slope_with_log_volume_eV": 2.67, "least_direct_gap_slope_with_log_volume_eV": 2.12, "hydrostatic_bulk_modulus_GPa": 42.8}, "ground_state": {"method": "r²SCAN+rVV10", "program": "dft", "energy_above_hull_meV_per_atom": 0, "band_gap_eV": 0.98, "band_gap_with_spin_orbit_eV": 0.9, "magnetic_order": "none"}, "notes_on_the_results": {"notes": ["With 2% less and more volume (steps of 0.02 in ln V), and the shape and atoms relaxed, the pressure changes by +0.89 and −0.82 GPa, which is a bulk modulus of 42.8 GPa. Each 1% of volume changes a by 0.23%, b by 0.33% and c by 0.44%.", "The r²SCAN+rVV10 gap changes by −54 meV when squeezed and by +52 meV when stretched, so dE/d ln V is 2.67 eV and dE/dP is −62.3 meV per GPa.", "The least direct gap changes by −43 meV when squeezed and by +42 meV when stretched, so its dE/d ln V is 2.12 eV and its dE/dP is −49.6 meV per GPa."]}, "run_times": {"this_property": ["r²SCAN+rVV10 relaxation in a fixed cell, 6 runs (10 atoms, 160 k-points): from 11 s (1 step) to 24 s (5 steps) on 16 vCPUs (AMD EPYC), summing to 1.9 min.", "r²SCAN+rVV10 single point with band energies, 2 runs (10 atoms, 120 k-points, bands at 34 k-points): 10 to 13 s each on 16 vCPUs (AMD EPYC).", "r²SCAN+rVV10 single point with band energies (10 atoms, 36 k-points, bands at 34 k-points): 32 s on 4 vCPUs (AMD EPYC).", "Together these used 39 vCPU-minutes."]}}